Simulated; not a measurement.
{"formula": "Y3Fe2Al4", "space_group": "P-1", "property": "electric field gradients and quadrupole couplings", "method": {"name": "r²SCAN", "program": "dft", "known_error": "In our tests on 74 crystals, none a known magnet or with a U, 83 quadrupole couplings lay typically 10% from the measured ones, but small ones can be far off, and in four salts with nearly degenerate d orbitals Fe's Mössbauer splittings were mostly 1.6 to 3 times too large."}, "notes": ["The gradients are for atoms at rest. Vzz is the tensor's principal value of largest size. A coupling is the size of eQVzz/h, for the isotope's tabulated quadrupole moment Q (Stone, IAEA, INDC(NDS)-0833, 2021). A site's number counts its element's sites in the structure's order.", "The gradients are those of the magnetic state, whose order, uneven filling of the orbitals or slight distortion can give a site a gradient or an asymmetry that the structure's symmetry forbids. Where it makes a site's atoms differ, the largest is given. An NQR line leaves out the hyperfine field of that order, which would split it.", "The remaining notes are on the crystal's structure and ground state.", "r²SCAN puts the magnetic metals Cr, Fe and Co too low in energy beside many of their compounds, so one that has been made can seem unstable, most of all where that element is among its competing phases.", "r²SCAN can give a metal moments that are too large, or that the real one lacks, and can choose the wrong order."], "caution": "Some of these results are doubtful; see the notes after them.", "structure": {"cell": {"a": 5.419, "b": 5.41, "c": 13.463, "alpha": 89.34, "beta": 89.07, "gamma": 61.02}, "sites": [["Y", "2i", 0.1665, 0.1676, 0.2064], ["Y", "2i", 0.1684, 0.1661, 0.4575], ["Y", "2i", 0.4924, 0.5007, 0.8783], ["Fe", "1a", 0, 0, 0], ["Fe", "1c", 0, 0.5, 0], ["Fe", "2i", 0.3336, 0.3345, 0.6679], ["Al", "1d", 0.5, 0, 0], ["Al", "1h", 0.5, 0.5, 0.5], ["Al", "2i", 0.1571, 0.1787, 0.8382], ["Al", "2i", 0.1675, 0.6659, 0.3325], ["Al", "2i", 0.3307, 0.8371, 0.6683]], "relaxed_in": "r²SCAN", "starting_structure": "a guess, made by putting other elements into another crystal's structure, and relaxing or resizing it with learned potentials"}, "values": {"sites": {"Y1": {"Vzz_1e21_V_per_m2": 4.62, "asymmetry": 0.48}, "Y2": {"Vzz_1e21_V_per_m2": 3.88, "asymmetry": 0.25}, "Y3": {"Vzz_1e21_V_per_m2": 2.96, "asymmetry": 0.7}, "Fe1": {"Vzz_1e21_V_per_m2": -4.4, "asymmetry": 0.9}, "Fe2": {"Vzz_1e21_V_per_m2": -2.3, "asymmetry": 0.62}, "Fe3": {"Vzz_1e21_V_per_m2": 0.94, "asymmetry": 0.99}, "Al1": {"Vzz_1e21_V_per_m2": 1.2, "asymmetry": 0.39, "Vzz_axis": "towards a neighbouring Al", "isotope": "27Al", "quadrupole_coupling_size_MHz": 4.27, "highest_NQR_line_MHz": 1.25}, "Al2": {"Vzz_1e21_V_per_m2": -1.64, "asymmetry": 0.83, "Vzz_axis": "at 34° to its shortest bond (to Fe)", "isotope": "27Al", "quadrupole_coupling_size_MHz": 5.8, "highest_NQR_line_MHz": 1.58}, "Al3": {"Vzz_1e21_V_per_m2": 1.17, "asymmetry": 0.92, "Vzz_axis": "towards a neighbouring Al", "isotope": "27Al", "quadrupole_coupling_size_MHz": 4.13, "highest_NQR_line_MHz": 1.11}, "Al4": {"Vzz_1e21_V_per_m2": -1.57, "asymmetry": 0.68, "Vzz_axis": "at 32° to its shortest bond (to Fe)", "isotope": "27Al", "quadrupole_coupling_size_MHz": 5.58, "highest_NQR_line_MHz": 1.56}, "Al5": {"Vzz_1e21_V_per_m2": -1.57, "asymmetry": 0.81, "Vzz_axis": "at 32° to its shortest bond (to Fe)", "isotope": "27Al", "quadrupole_coupling_size_MHz": 5.57, "highest_NQR_line_MHz": 1.52}}}, "ground_state": {"method": "r²SCAN", "program": "dft", "energy_above_hull_meV_per_atom": 35, "magnetic_order": "ferromagnetic"}, "notes_on_the_results": {"notes": ["By Löwdin's projections, Al2's p orbital along the axis of Vzz holds 0.98 electrons, and the two across it 0.77 each on average; Al4's p orbital along the axis of Vzz holds 0.98 electrons, and the two across it 0.77 each on average; Al5's p orbital along the axis of Vzz holds 0.97 electrons, and the two across it 0.77 each on average. These counts move charge from anions to cations, so they compare only between sites with like neighbours, and to about 0.03 electron. In our tests such counts followed large changes of a gradient, but not always those of about 10%.", "At Y1, Y2, Y3, Fe1, Fe2 and Fe3, a coarser mesh of k-points may change the gradient by up to a quarter, or by 0.04 × 10²¹ V/m² where it is small.", "Where the asymmetry is near 1, Vzz's sign and axis say little."]}, "run_times": {"this_property": ["r²SCAN single point with electric field gradients, 2 runs (18 atoms, spin-polarised): 3.0 min (270 k-points) and 7.8 min (576 k-points) on 16 vCPUs (AMD EPYC).", "r²SCAN single point (18 atoms, 288 k-points, spin-polarised): 4.2 min on 16 vCPUs (AMD EPYC).", "Together these used 4.0 vCPU-hours."]}}